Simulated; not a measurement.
{"formula": "K2TcCl6", "space_group": "Fm-3m", "property": "refractive index and optical absorption", "method": {"name": "r²SCAN+rVV10 by independent particles, moved to HSE06's gap, without excitons, local fields, phonons or spin–orbit coupling", "program": "dft", "known_error": "We have no test on magnets, and in our tests on 54 other crystals with direct gaps over 1.2 eV, it missed the refractive index measured below the gap by 3% on average."}, "notes": ["In a magnet one shift for all transitions is crude, and those within an ion's own shell, which colour many such crystals, are missing. Its magnetic order, with its orbitals, has less symmetry than the given structure, and so adds to any difference between polarisations. Domains, or warmth, would average that part out.", "The onsets share the error of HSE06's gap. In our one test on a magnet of a 4d or 5d metal HSE06's gap was about 2 eV wider than the measured one, and in 44 magnetic insulators of 3d metals it missed by 0.7 eV on average.", "The remaining notes are on the crystal's structure and ground state.", "Without a U, the gap in r²SCAN+rVV10 of a compound with moments on an open d shell can be several times too narrow.", "r²SCAN+rVV10 can choose the wrong magnetic order, or give one to a crystal that really has none."], "caution": "Some of these results are doubtful; see the notes after them.", "structure": {"cell": {"a": 9.712}, "sites": [["K", "8c", 0.25, 0.25, 0.25], ["Tc", "4a", 0, 0, 0], ["Cl", "24e", 0.2426, 0, 0]], "relaxed_in": "r²SCAN+rVV10", "starting_structure": "a calculated one from the Materials Project"}, "values": {"refractive_index_at_long_wavelengths": 1.9, "electronic_permittivity": 3.6, "refractive_index_at_589_nm": 1.97, "abbe_number": 16, "onset_of_direct_absorption_at_1_per_μm_eV": 3.47, "onset_above_band_gap_eV": 0.44, "onset_of_direct_absorption_at_10_per_μm_eV": 3.51, "direct_absorption_at_589_nm_per_μm": 0, "efficiency_of_an_ideal_solar_cell_0.5_μm_thick_by_direct_absorption_percent": 1.0}, "ground_state": {"method": "r²SCAN+rVV10", "program": "dft", "energy_above_hull_meV_per_atom": 0, "magnetic_order": "antiferromagnetic"}, "notes_on_the_results": {"notes": ["Every transition is moved up by 1.17 eV, which makes the least direct gap 3.25 eV, as in HSE06. The band gap in HSE06 is 3.04 eV, and without phonons nothing is absorbed between the two.", "The transition across r²SCAN+rVV10's least direct gap is forbidden or nearly so: its Kane energy 2|p|²/m is under 0.01 eV. The first transition at that point whose mean Kane energy is 1 eV or more lies 0.90 eV higher.", "Up to 10 eV, the mean ε₂, smoothed, has 6 peaks, of which the lowest in energy and the most prominent are 1.7 at 3.6 eV, 3.8 at 4.4 eV, 4.0 at 6.3 eV and 3.3 at 7.1 eV.", "Sunlight (AM1.5G) offers 1.7 mA/cm² above the band gap of 3.04 eV, of which a film 500 nm thick on a mirror, with no reflection at its front, absorbs 0.4 by direct transitions. With only the radiative loss of a perfect absorber with that gap, a film's efficiency would be 1.0%.", "The order of its spins splits polarisations that the given structure makes alike, so the spread of the onsets is unsure, and the birefringence may owe something to that order."]}, "run_times": {"this_property": ["HSE06 single point with band energies (18 atoms, 3×3×3 k-mesh, bands at 7 k-points, spin-polarised): 50 s on 16 vCPUs (AMD EPYC).", "r²SCAN+rVV10 single point with independent-particle optics, 2 runs (18 atoms, 108 k-points, spin-polarised): 24 s (1 k-point for the optics, 42 empty bands) and 5.5 min (93 empty bands) on 16 vCPUs (AMD EPYC).", "Together these used 1.8 vCPU-hours."]}}